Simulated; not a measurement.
{"formula": "Na8TiAs4", "space_group": "Fd-3m", "property": "Bader charges", "method": {"name": "r²SCAN, with Bader's analysis of the density", "program": "our DFT code", "known_error": "In our tests on over 100 crystals, our DFT code's and VASP's mean charges of an element differed by 0.01 e in the median, and by about 0.3 e at most, in perchlorates, where our DFT code's match a calculation with all the electrons."}, "notes": ["A Bader charge is not an oxidation state: in a salt it's usually smaller, and in an alloy it also counts how the atoms share the space.", "Our own script averages the atoms' charges, and gives any maximum of the density on a bond between two like atoms of a non-metal or metalloid to those atoms.", "The remaining notes are on the crystal's structure and ground state.", "The gap in r²SCAN is typically 20 to 30% too narrow, by our tests."], "structure": {"origin_choice": 2, "cell": {"a": 13.719}, "sites": [["Na", "16c", 0, 0, 0], ["Na", "48f", 0.4039, 0.125, 0.125], ["Ti", "8a", 0.125, 0.125, 0.125], ["As", "32e", 0.23, 0.23, 0.23]], "relaxed_in": "r²SCAN", "starting_structure": "a calculated one from the Materials Project"}, "values": {"mean_charges_e": {"Na": 0.8, "Ti": 1.4, "As": -1.95}, "mean_basin_volumes_Å3": {"Na": 11.2, "Ti": 11.9, "As": 54.8}}, "ground_state": {"method": "r²SCAN", "program": "our DFT code", "energy_above_hull_meV_per_atom": 0, "magnetic_order": "none"}, "run_times": {"this_property": ["Our DFT code, r²SCAN single point with Bader charges (26 atoms, 4×4×4 k-mesh): 44 s on 4 vCPUs (AMD EPYC)."]}}